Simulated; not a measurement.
{"formula": "SrAg3Co4O12", "space_group": "Im-3", "property": "magnetocrystalline anisotropy and orbital moments", "method": {"name": "r²SCAN with spin–orbit coupling, by second variation with a local stand-in for r²SCAN's exchange–correlation kernel in the spins' response", "program": "dft", "known_error": "On 20 ferromagnetic metals in our tests, given their measured structures and orders, it had the measured easy direction for 15 and the anisotropy constant within a factor of two for 10, but another order can reverse its sign."}, "notes": ["The finest k-mesh has 216 points, with 118 empty bands and a smearing of 0.1 eV.", "By its cubic symmetry the crystal has no anisotropy of second order.", "The remaining notes are on the crystal's structure and ground state.", "r²SCAN+U can choose the wrong magnetic order, or give one to a crystal that really has none."], "caution": "The crystal's structure or ground state is in some doubt; see the notes after the results.", "structure": {"cell": {"a": 7.423}, "sites": [["Ag", "6b", 0, 0.5, 0.5], ["Sr", "2a", 0, 0, 0], ["Co", "8c", 0.25, 0.25, 0.25], ["O", "24g", 0, 0.186, 0.3014]], "relaxed_in": "r²SCAN+U (U = 2.3 eV on Co)", "starting_structure": "a calculated one from the Open Quantum Materials Database"}, "values": {"anisotropy_constant_MJ_per_m3": null}, "ground_state": {"method": "r²SCAN+U", "program": "dft", "energy_above_hull_meV_per_atom": 71, "magnetic_order": "ferromagnetic"}, "notes_on_the_results": {"notes": ["None of the figures below is given as a value, since it is an oxide or a halide that comes out as a metal, which is often false and then spoils the anisotropy.", "Spin–orbit coupling is added to the collinear state by second variation. In r²SCAN the spin moments within atomic spheres are Co 1.61 μB. This calculation leaves out the U, so its moments and gap differ from the ground state's. The net spin moment gives μ₀M = 0.40 T.", "Orbital moments within atomic spheres, in second variation, with the spins along a, and positive where parallel to the atom's spin: Co 0.056 μB.", "The remaining notes are on the crystal's structure and ground state.", "The Co ions lie on a symmetry axis and, by a rough count from the net moment, may have their d level partly filled, and no run started from a Jahn–Teller distortion that alternates from ion to ion. So r²SCAN+U could have missed a gap that needs such a distortion, or an order of the orbitals or charges.", "The crystal comes out as a metal with its U, which suits insulators: a U favours moments, and an order of charges or orbitals that would open a gap can be missed."]}, "run_times": {"this_property": ["r²SCAN single point with force-theorem magnetic anisotropy (20 atoms, 6×6×6 k-mesh, spin-polarised): 46 s on 16 vCPUs (Intel Xeon)."]}}